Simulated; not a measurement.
{"formula": "V3Pd", "space_group": "Pm-3n", "property": "phonon-limited electrical resistivity", "method": {"name": "An attempt at harmonic phonons and their coupling to the electrons by linear response in r²SCAN, without spin–orbit coupling, and then at the Boltzmann equation, whose result our own script scales to the converged plasma energy", "program": "dft", "known_error": "In our tests it gave 0.35 to 1.6 times the measured resistivities of 37 compounds, and typically 0.85 times."}, "notes": ["The remaining notes are on the crystal's structure and ground state.", "r²SCAN can give a metal moments that are too large, or that the real one lacks, and can choose the wrong order."], "caution": "Some of these results are doubtful; see the notes after them.", "values": {"resistivity_300K_microohm_cm": null}, "structure": {"cell": {"a": 4.799}, "sites": [["V", "6c", 0.25, 0, 0.5], ["Pd", "2a", 0, 0, 0]], "relaxed_in": "r²SCAN", "starting_structure": "a measured one from the Crystallography Open Database"}, "ground_state": {"method": "r²SCAN", "program": "dft", "energy_above_hull_meV_per_atom": 4, "magnetic_order": "antiferromagnetic"}, "notes_on_the_results": {"notes": ["No value is given. The ground state has moments, which a run in PBEsol didn't keep, and this calculation is of the crystal without them.", "The run's numbers follow all the same. They may be far off.", "The DFT code relaxed the crystal again in r²SCAN, where its volume is 1.1% smaller. Linear response gave its harmonic phonons and their coupling to the electrons, on a mesh that stands for a supercell 14 Å wide. The electrons' smearing of 0.4 eV, with which the phonons were calculated, can hide a weak charge-density wave. For the sums over the Fermi surface, the phonons and their coupling were interpolated onto a much denser mesh.", "By the Boltzmann equation, phonons give a perfect crystal 183 μΩ cm at 300 K.", "Carriers, in r²SCAN: a plasma energy of 2.79 eV, 1.83 states per eV per atom at the Fermi level, and a root mean square speed of 0.15 × 10⁶ m/s. The density of states is averaged over much less than 0.1 eV, and a mean over that range differs from it.", "Scattering: λ = 1.24, and λ_tr = 1.29 with each collision counted by how much it turns the current. Half of λ_tr comes from phonons under 23.3 meV. The lifetime, by Drude's formula, is 3.44 fs.", "In μΩ cm, the resistivity is 1207 λ_tr over the square of the plasma energy in eV, times 0.93 for how fully 300 K excites the phonons, and times 0.98 for the rest: the current favours the states that scatter least, and the bands change within kT of the Fermi level. With only the temperature and the phonons' excitation changed, as in Ziman's formula, it rises by 0.379% per K at 300 K, and falls to 21 μΩ cm at 77 K, where that formula errs high. Half of the resistivity at 77 K comes from phonons under 20.6 meV.", "The mean free path, weighted by the current, is 0.874 nm. That is so short that a real crystal's resistivity would begin to saturate, below this value. A square wire 8 nm wide along an edge of the cubic cell would have 196 μΩ cm, if its walls scatter every electron diffusely. Wires in other directions may differ: in our two tests on cubic metals, they gave up to 7% more in NiAl, and about twice as much in ReO₃.", "By Drude's formula, the resistivity is scaled from the plasma energy on the Fermi surface's mesh to the converged one. The mean free path isn't scaled, and its change with the mesh isn't given. With an eighth of the points on the mesh for the Fermi surface, the resistivity comes out 11% lower, and the wire's differs by 12%. That is usually mostly the coarser mesh's own error, and no error bar. The full mesh's density of states is within 3% of the converged one. The phonons' own mesh wasn't refined. The phonons were calculated directly at none of the wavevectors that would double the primitive cell, so an instability there could be missed.", "The Fermi level lies on a narrow peak, where the density of states is 33% above its mean over about 0.2 eV either way. The smeared phonons don't feel that peak, and scattering would wash it out, so λ may be too high. Spin fluctuations are left out, and if they are strong here they would add to the resistivity.", "The remaining notes are on the crystal's structure and ground state.", "Learned potentials relaxed some other structures of this formula and put them higher, and DFT didn't calculate them, so one may still be lower."]}, "run_times": {"this_property": ["r²SCAN single point, 2 runs (8 atoms): 7 s (5×5×5 k-mesh) and 11 s (864 k-points) on 4 vCPUs (AMD EPYC).", "r²SCAN relaxation (8 atoms, 500 k-points, 5 steps): 14 s on 4 vCPUs (AMD EPYC).", "r²SCAN DFPT electron–phonon coupling with its ground state, Boltzmann resistivity and Eliashberg equations (8 atoms, 6×6×6 k-mesh, 3×3×3 q-mesh, 18×18×18 fine k- and q-mesh): 50 min on 16 vCPUs (AMD EPYC).", "Together these used 13 vCPU-hours."]}}